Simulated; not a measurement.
{"material": "amorphous Al₅₉Ge₄₁ oxide", "family": "silicate glasses and oxynitrides", "design": {"base": "Al", "second": "Ge", "second_percent": 41, "third": null, "third_percent": 0, "fourth": null, "fourth_percent": 0, "nitrogen": 0}, "nominal_atomic_percent": {"Al": 21.81, "Ge": 15.16, "O": 63.03}, "method": "One cell of this glass, which learned potentials quenched from the melt and DFT then relaxed. One cell's values scatter about the glass's. Springs kept the hot anions from pairing. So fast a quench leaves more disorder than a real glass has, and the composition may really crystallise or unmix. VASP then calculated the cells in r²SCAN+rVV10 at one k-point, without spin. A cell counts as relaxed if no force is over 0.15 eV/Å. A learned potential proposes how the ions follow a strain or a field, and directions in which it slides are pinned. That can leave one cell's modulus a fifth too high. The moduli are Voigt's averages, an upper bound. Neighbours are counted within 1.32 times the cation's usual distance to its three nearest anions, and their means are over the cations. The mean bond length averages each kind of bond's median. The formation energy is from the elements' crystals and molecules, whose runs had their own cutoff and k-meshes, with no correction. The electrons' responses are plain r²SCAN's. The spectrum is of independent electrons on a finer mesh, with the empty bands raised by HSE06's shift. Tauc's line is fitted where α is 30,000 to 200,000 per cm, and no gap is given where it ends well below the cells' lowest transitions. The index is at 633 nm, from ε∞ in a finite field, with that spectrum's dispersion.", "check_against_measurements": {"summary": "Against measurements on dense films and bulk glasses of oxides and oxynitrides, this method's mean error, and its root-mean-square error in a change, were: density 1% low and 5% (45 cases); Young's modulus 18% low and 21% (29 cases); index 1% high and 3% (34 cases); dielectric constant κ 3% low and 37% (76 cases); Tauc gap 13% low and 23% (31 cases, and 1 with no value). Over amorphous materials of all sorts, they were 1% high and 2% for 50 bond lengths, and 1% high and 13% for 53 coordination numbers. No formation energy or thermal conductivity was compared.", "properties": {"density": {"bar": "met", "least_change_taken_as_resolved": "12%"}, "Young's modulus": {"bar": "missed, with an error in a change of 21% (23% among films), against a bar of 11% and 64% for predicting no change", "least_change_taken_as_resolved": "26%"}, "refractive index": {"bar": "missed, with an error in a change of 4.1% among films, against a bar of 3.5% and 19% for predicting no change", "least_change_taken_as_resolved": "7%"}, "dielectric constant κ": {"bar": "missed, with an error in a change of 37% (45% among films), against a bar of 15% and 90% for predicting no change", "least_change_taken_as_resolved": "57%"}, "Tauc gap": {"bar": "missed, with an error in a change of 23%, against a bar of 9% and 39% for predicting no change", "least_change_taken_as_resolved": "26%"}, "mean bond length": {"bar": "missed, with an error in a change of 2.7% among films, against a bar of 2% and 22% for predicting no change", "least_change_taken_as_resolved": "4%"}, "mean coordination number": {"bar": "missed, with an error in a change of 13% (15% among films), against a bar of 10% and 69% for predicting no change", "least_change_taken_as_resolved": "17%"}}}, "atoms_in_the_cell": {"Al": 22, "Ge": 16, "O": 65}, "density_g_per_cm3": 3.832, "youngs_modulus_gpa": 114.357, "mean_coordination": 4.658, "mean_bond_length_angstrom": 1.819, "formation_energy_ev_per_atom": -2.5, "static_dielectric_constant": 8.263, "refractive_index": 1.724, "tauc_gap_ev": 4.54, "bulk_modulus_gpa": 84.522, "shear_modulus_gpa": 44.863, "electronic_dielectric_constant": 2.914, "hse06_gap_between_levels_at_gamma_ev": 4.28, "failures": [], "structure_from_the_learned_potential": {"cubic_cell_side_angstrom": 10.67, "positions_angstrom": {"Al": [[2.445, 6.378, 2.756], [7.132, 2.83, 1.814], [7.575, 9.239, 4.702], [4.206, 1.112, 8.37], [8.489, 2.548, 6.919], [2.278, 9.937, 6.743], [3.7, 3.745, 1.729], [9.457, 5.116, 1.278], [2.703, 4.621, 4.917], [7.128, 4.877, 7.889], [3.853, 8.622, 1.435], [2.488, 9.686, 9.999], [4.182, 6.6, 7.305], [5.112, 8.942, 6.602], [6.599, 0.563, 6.852], [6.13, 10.585, 3.014], [5.17, 7.443, 4.012], [9.305, 6.955, 6.446], [1.274, 10.059, 2.226], [2.583, 3.588, 9.54], [0.565, 1.95, 5.605], [8.653, 1.422, 4.247]], "Ge": [[0.244, 8.697, 8.558], [4.582, 0.947, 1.038], [6.251, 5.385, 2.211], [5.154, 5.51, 10.138], [4.96, 3.419, 6.798], [9.139, 2.995, 9.84], [3.497, 0.492, 4.591], [8.357, 7.117, 9.51], [1.756, 7.183, 6.037], [10.216, 4.411, 4.415], [0.309, 0.903, 8.674], [5.775, 8.933, 9.391], [10.538, 9.465, 4.593], [2.162, 6.352, 9.985], [1.718, 1.788, 0.704], [6.969, 1.051, 9.851]], "O": [[6.894, 3.575, 6.703], [9.357, 6.424, 0.057], [7.59, 2.511, 0.022], [3.654, 2.895, 8.246], [4.033, 3.588, 5.36], [9.53, 5.612, 5.438], [8.155, 6.412, 7.757], [4.789, 7.399, 5.686], [6.267, 1.232, 1.711], [1.576, 4.982, 9.164], [0.681, 10.122, 9.76], [6.796, 7.605, 10.076], [5.288, 6.322, 1.052], [2.795, 8.097, 7.176], [7.766, 4.732, 1.644], [2.152, 1.04, 5.759], [6.967, 10.048, 10.268], [10.33, 5.029, 2.809], [4.21, 8.859, 10.305], [2.08, 3.48, 0.759], [4.841, 10.013, 1.832], [6.222, 8.796, 3.66], [3.128, 4.785, 3.097], [3.854, 9.939, 5.845], [8.746, 3.769, 8.301], [1.667, 6.396, 4.39], [2.192, 6.392, 1.033], [0.614, 0.908, 1.632], [9.541, 2.922, 5.205], [5.544, 3.769, 2.11], [1.592, 7.945, 9.468], [5.125, 0.848, 4.155], [6.717, 5.01, 9.604], [2.202, 9.103, 1.082], [7.479, 1.342, 8.208], [2.507, 10.47, 3.378], [3.001, 0.617, 0.116], [5.255, 5.129, 7.463], [0.016, 9.066, 2.94], [9.11, 8.485, 5.305], [0.474, 10.063, 7.388], [9.558, 1.304, 9.66], [10.482, 1.899, 7.243], [3.588, 2.006, 2.023], [1.349, 8.916, 5.372], [1.378, 2.111, 9.537], [2.749, 5.701, 6.455], [4.105, 4.167, 10.594], [5.4, 7.849, 7.972], [3.847, 6.39, 9.264], [0.241, 7.296, 7.143], [6.707, 9.582, 6.157], [2.856, 10.587, 8.35], [1.158, 3.644, 4.933], [7.875, 1.256, 5.841], [5.136, 1.606, 6.876], [3.782, 7.588, 2.889], [9.214, 8.517, 8.831], [5.183, 1.394, 9.987], [8.318, 2.519, 2.984], [10.306, 0.565, 4.704], [7.863, 10.582, 3.624], [6.23, 6.095, 3.741], [10.053, 3.796, 0.331], [5.414, 10.262, 8.117]]}}, "structure_relaxed_by_dft": {"cubic_cell_side_angstrom": 10.66, "positions_angstrom": {"Al": [[2.434, 6.372, 2.753], [7.135, 2.835, 1.813], [7.566, 9.227, 4.698], [4.204, 1.106, 8.365], [8.488, 2.539, 6.912], [2.273, 9.936, 6.734], [3.702, 3.745, 1.726], [9.464, 5.122, 1.273], [2.698, 4.622, 4.911], [7.121, 4.865, 7.869], [3.852, 8.613, 1.43], [2.48, 9.678, 9.996], [4.182, 6.591, 7.304], [5.092, 8.934, 6.609], [6.591, 0.557, 6.845], [6.135, 10.573, 2.997], [5.155, 7.443, 4.009], [9.298, 6.953, 6.445], [1.274, 10.048, 2.23], [2.579, 3.582, 9.529], [0.566, 1.959, 5.604], [8.648, 1.421, 4.246]], "Ge": [[0.234, 8.692, 8.561], [4.579, 0.954, 1.037], [6.253, 5.389, 2.21], [5.159, 5.51, 10.119], [4.956, 3.408, 6.786], [9.137, 3.004, 9.831], [3.501, 0.511, 4.588], [8.338, 7.093, 9.499], [1.76, 7.177, 6.044], [10.199, 4.407, 4.407], [0.303, 0.903, 8.666], [5.769, 8.918, 9.387], [10.532, 9.463, 4.595], [2.153, 6.342, 9.974], [1.7, 1.792, 0.71], [6.984, 1.046, 9.857]], "O": [[6.894, 3.566, 6.68], [9.367, 6.418, 0.047], [7.582, 2.528, 0.023], [3.647, 2.883, 8.241], [4.024, 3.577, 5.345], [9.517, 5.621, 5.417], [8.145, 6.397, 7.74], [4.781, 7.393, 5.683], [6.274, 1.234, 1.703], [1.568, 4.973, 9.141], [0.673, 10.112, 9.76], [6.786, 7.587, 10.086], [5.272, 6.32, 1.054], [2.808, 8.098, 7.177], [7.773, 4.738, 1.645], [2.143, 1.043, 5.764], [6.971, 10.027, 10.263], [10.343, 5.038, 2.8], [4.197, 8.85, 10.295], [2.086, 3.481, 0.758], [4.843, 10.004, 1.822], [6.212, 8.791, 3.653], [3.134, 4.784, 3.091], [3.849, 9.936, 5.837], [8.734, 3.769, 8.288], [1.676, 6.38, 4.391], [2.171, 6.386, 1.035], [0.604, 0.911, 1.654], [9.528, 2.921, 5.21], [5.548, 3.768, 2.1], [1.594, 7.941, 9.46], [5.138, 0.846, 4.15], [6.731, 5.011, 9.591], [2.203, 9.101, 1.086], [7.463, 1.344, 8.199], [2.503, 10.462, 3.385], [2.995, 0.628, 0.115], [5.254, 5.117, 7.46], [0.018, 9.048, 2.941], [9.101, 8.478, 5.305], [0.467, 10.059, 7.381], [9.535, 1.3, 9.659], [10.46, 1.904, 7.237], [3.592, 2.01, 2.039], [1.349, 8.908, 5.377], [1.364, 2.116, 9.528], [2.753, 5.69, 6.458], [4.108, 4.161, 10.577], [5.413, 7.83, 7.966], [3.842, 6.386, 9.248], [0.24, 7.288, 7.146], [6.691, 9.57, 6.148], [2.845, 10.579, 8.345], [1.156, 3.635, 4.916], [7.873, 1.244, 5.837], [5.128, 1.597, 6.865], [3.771, 7.582, 2.884], [9.189, 8.503, 8.814], [5.185, 1.387, 9.973], [8.326, 2.522, 2.981], [10.3, 0.576, 4.7], [7.861, 10.572, 3.621], [6.214, 6.09, 3.748], [10.06, 3.786, 0.344], [5.4, 10.246, 8.109]]}}, "run_times": ["melt and quench on the learned potential PET-MAD-S 1.6 (with VASP's single points, to correct its pressure), 6 runs (100 to 103 atoms): 3,358 to 7,110 s each on 4 vCPUs (AMD EPYC, Intel Xeon).", "r²SCAN+rVV10 relaxation in VASP, 6 runs (100 to 103 atoms): 318 to 709 s each on 16 vCPUs (AMD EPYC, Intel Xeon).", "r²SCAN response to a field in VASP, 4 runs (100 to 103 atoms): 975 to 1,806 s each on 16 vCPUs (AMD EPYC, Intel Xeon).", "r²SCAN+rVV10 force constants in VASP, 4 runs (100 to 103 atoms): 862 to 982 s each on 16 vCPUs (AMD EPYC, Intel Xeon).", "r²SCAN+rVV10 elastic constants in VASP, with no result: 2,014 s on 16 vCPUs (Intel Xeon).", "HSE06 levels in VASP, 4 runs (100 to 103 atoms): 139 to 210 s each on 16 vCPUs (AMD EPYC, Intel Xeon).", "r²SCAN optical spectrum in VASP, 4 runs (100 to 103 atoms): 459 to 1,032 s each on 16 vCPUs (AMD EPYC, Intel Xeon).", "r²SCAN+rVV10 elastic constants in VASP, 5 runs (100 to 103 atoms): 1,104 to 2,009 s each on 16 vCPUs (AMD EPYC, Intel Xeon)."]}